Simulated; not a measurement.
{"formula": "TaNb2Co9", "space_group": "R-3m", "property": "magnetic moments under pressure", "method": {"name": "r²SCAN, from cells of slightly less and more volume with the shape and atoms relaxed, at 0 K", "program": "dft", "known_error": "In our tests of r²SCAN on three strongly magnetic metals, the net moment's fall with pressure was within 12% of the measured one in two of them, but three times too small in YFe₂, and in 29 crystals whose d ln m/d ln V was 1 or more, another meta-GGA found no magnetic order in half, and typically differed by a factor of two in the rest."}, "notes": ["The values leave out spin–orbit coupling.", "The remaining notes are on the crystal's structure and ground state.", "r²SCAN puts the magnetic metals Cr, Fe and Co too low in energy beside many of their compounds, so one that has been made can seem unstable, most of all where that element is among its competing phases.", "r²SCAN can give a metal moments that are too large, or that the real one lacks, and can choose the wrong order."], "structure": {"cell": {"a": 5.134, "c": 18.715}, "sites": [["Ta", "3a", 0, 0, 0], ["Nb", "6c", 0, 0, 0.2179], ["Co", "9e", 0.5, 0, 0], ["Co", "18h", 0.1579, 0.8421, 0.5565]], "relaxed_in": "r²SCAN", "starting_structure": "a calculated one from the Open Quantum Materials Database"}, "values": {"log_moment_slope_with_log_volume": 1.5, "hydrostatic_bulk_modulus_GPa": 242}, "ground_state": {"method": "r²SCAN", "program": "dft", "energy_above_hull_meV_per_atom": 35, "magnetic_order": "ferromagnetic"}, "notes_on_the_results": {"notes": ["With 2% less and more volume (steps of 0.02 in ln V), and the shape and atoms relaxed, in the same magnetic order, the pressure changes by +5.07 and −4.62 GPa, which is a bulk modulus of 242 GPa. Each 1% of volume changes a by 0.34% and c by 0.33%.", "The integral of the spin density's size, which is 0.85 μB per atom, changes by −2.90% when squeezed and by +3.10% when stretched, so d ln m/d ln V is 1.50. The net moment changes by −0.032 and +0.038 μB per formula unit."]}, "run_times": {"this_property": ["r²SCAN relaxation in a fixed cell, 5 runs (12 atoms, 675 k-points, spin-polarised): from 12 s (2 steps) to 37 s (3 steps) on 16 vCPUs, summing to 2.1 min."]}}